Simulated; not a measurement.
{"material": "amorphous Hf₀.₇Al₀.₃O₁.₅₉N₀.₁₈ on SiGe", "family": "amorphous insulators on silicon, germanium and other cubic channels", "design": {"channel": "SiGe", "host": "Hf", "guest": "Al", "share": 0.3, "nitrogen": 0.1}, "what": "one cell of amorphous Hf₀.₇Al₀.₃O₁.₅₉N₀.₁₈", "formula": "Al12Hf28N8O62", "method": "Quenched from the melt with the learned potential PET-MAD, which also gave the vibrations, and relaxed with its cell in r²SCAN (our DFT code). The gap with vibrations is from one snapshot, so its difference from the gap at rest is noisy. A gap is at Γ. It passes over one filled level for every 20 anions, and up to as many empty ones that are spread over fewer than ten atoms. The optical permittivity is from r²SCAN in VASP.", "check_against_measurements": {"summary": "This method failed its check, against internal photoemission from one group on 12 channels and photoemission from seven groups on silicon. Between channels, a change in the insulator's conduction edge over the channel's valence edge was 0.68 eV off (root mean square), where 0.5 was allowed and predicting no change gives 0.70. A change of insulator was 0.69 eV off for electrons, against 0.64, and 0.87 for holes, against 0.92. Without silica, both were about twice as far off as predicting no change. Against internal photoemission, the conduction edges of insulators other than silica lay 0.5 eV too low on silicon, on average, and 0.5 eV too high on germanium. Barriers for holes were 0.7 eV too high on average, and Al₂O₃'s and HfO₂'s on silicon 0.9 to 2.3 eV too high. Nine of the alloy channels weren't compared, SiGe among them. The channel's gap, which the barrier for electrons subtracts, is unchecked, as are the density, the permittivity and the bonds.", "properties": {}}, "caveats": ["By our own rule, a cell is partly crystallised if its cations' strongest Bragg peak is over half a perfect crystal's. Glassy ones have 0.15 to 0.4 of it, and some lie between.", "The hybrid's gaps of these glasses can miss those of real films by about 2 eV either way. Silica's is 9.9 eV against a measured 8.9 (Afanas'ev and Stesmans, 2000)."], "quench_ps": 13.8, "partly_crystallised": false, "density_g_cm3": 7.695, "optical_permittivity_zz": 4.061, "gap_ev": {"r2scan": 3.988, "hse06": 4.918, "dielectric_dependent_pbe0": 5.627, "dielectric_dependent_pbe0_with_vibrations": 5.467}, "cations": {"Al": {"anions_around": 4.333, "median_bond_angstrom": 1.816}, "Hf": {"anions_around": 6.286, "median_bond_angstrom": 2.119}}, "largest_force_left_ev_angstrom": 0.05, "structure_from_learned_potential": {"lattice_angstrom": [[11.147, 0.0, 0.0], [0.0, 11.147, 0.0], [0.0, 0.0, 11.147]], "sites_fractional": [["Al", 0.4741, 0.8477, 0.3064], ["O", 0.383, 0.6603, 0.6114], ["O", 0.7292, 0.0382, 0.71], ["Al", 0.7793, 0.7768, 0.9497], ["O", 0.0528, 0.3297, 0.1113], ["O", 0.7661, 0.6181, 0.9699], ["O", 0.2375, 0.7344, 0.8524], ["Hf", 0.282, 0.5985, 0.7379], ["O", 0.653, 0.3989, 0.8736], ["O", 0.518, 0.7028, 0.2537], ["O", 0.3178, 0.2866, 0.3561], ["O", 0.2452, 0.4451, 0.0133], ["O", 0.3989, 0.2433, 0.7035], ["O", 0.2079, 0.4331, 0.7336], ["Hf", 0.6519, 0.0939, 0.2501], ["Al", 0.0845, 0.7367, 0.7822], ["Hf", 0.2762, 0.8061, 0.0374], ["O", 0.7372, 0.9641, 0.3342], ["Al", 0.7858, 0.4931, 0.8743], ["Hf", 0.127, 0.9821, 0.6278], ["O", 0.4914, 0.805, 0.4566], ["Al", 0.0786, 0.9908, 0.8801], ["Hf", 0.9181, 0.2366, 0.0131], ["O", 0.3564, 0.6475, 0.0709], ["Hf", 0.4745, 0.3722, 0.3054], ["O", 0.7165, 0.2351, 0.3422], ["O", 0.5383, 0.2524, 0.182], ["O", 0.2773, 0.0293, 0.369], ["O", 0.4174, 0.5257, 0.8421], ["Hf", 0.7605, 0.6937, 0.6524], ["Hf", 0.6663, 0.3338, 0.5007], ["O", 0.9462, 0.6614, 0.3743], ["O", 0.9549, 0.0997, 0.4096], ["O", 0.4026, 0.5405, 0.3936], ["Hf", 0.1907, 0.2486, 0.7369], ["Hf", 0.0074, 0.4805, 0.7056], ["N", 0.0211, 0.8867, 0.7641], ["Hf", 0.3176, 0.6312, 0.2612], ["O", 0.5089, 0.9322, 0.7808], ["N", 0.8311, 0.5379, 0.7202], ["O", 0.0453, 0.5997, 0.8606], ["Hf", 0.3324, 0.0434, 0.184], ["Al", 0.4041, 0.4984, 0.0163], ["O", 0.159, 0.2587, 0.9125], ["O", 0.9012, 0.8234, 0.0482], ["Al", 0.0069, 0.9445, 0.0977], ["Hf", 0.9465, 0.7071, 0.186], ["Hf", 0.533, 0.6123, 0.4959], ["Hf", 0.6262, 0.6561, 0.1138], ["O", 0.1269, 0.8995, 0.9982], ["Hf", 0.8882, 0.9348, 0.4226], ["N", 0.1805, 0.1628, 0.565], ["O", 0.4969, 0.0059, 0.2717], ["Hf", 0.6143, 0.2668, 0.0101], ["Hf", 0.8299, 0.1978, 0.714], ["Al", 0.8191, 0.3111, 0.2479], ["O", 0.5553, 0.5009, 0.0734], ["Hf", 0.1649, 0.8713, 0.3219], ["O", 0.9392, 0.0641, 0.6402], ["N", 0.107, 0.6416, 0.6428], ["O", 0.0391, 0.4389, 0.523], ["O", 0.9688, 0.8873, 0.2591], ["O", 0.1198, 0.0319, 0.1971], ["O", 0.556, 0.4638, 0.6092], ["O", 0.222, 0.7183, 0.402], ["O", 0.7225, 0.6337, 0.4816], ["N", 0.3795, 0.9623, 0.0254], ["O", 0.6169, 0.4643, 0.3788], ["O", 0.9777, 0.0622, 0.9858], ["O", 0.5511, 0.1435, 0.884], ["O", 0.9965, 0.56, 0.1169], ["O", 0.8962, 0.1729, 0.1917], ["Hf", 0.0689, 0.4751, 0.9895], ["O", 0.6453, 0.2575, 0.6747], ["O", 0.2826, 0.2124, 0.13], ["Hf", 0.5071, 0.3839, 0.7653], ["Hf", 0.5473, 0.9652, 0.9613], ["O", 0.7928, 0.2046, 0.8903], ["O", 0.855, 0.4291, 0.338], ["O", 0.7699, 0.3255, 0.097], ["O", 0.8323, 0.2768, 0.5465], ["O", 0.4609, 0.0306, 0.5677], ["O", 0.3602, 0.4521, 0.1907], ["O", 0.4358, 0.3301, 0.9569], ["O", 0.1762, 0.0687, 0.788], ["O", 0.8359, 0.8454, 0.5722], ["O", 0.1691, 0.5193, 0.3068], ["O", 0.2715, 0.8846, 0.6317], ["Al", 0.8025, 0.5721, 0.3609], ["Hf", 0.0939, 0.6027, 0.4614], ["O", 0.5889, 0.7186, 0.6547], ["N", 0.6325, 0.8141, 0.0173], ["O", 0.067, 0.8962, 0.4754], ["N", 0.3264, 0.8448, 0.2272], ["Hf", 0.3453, 0.1527, 0.4821], ["O", 0.7924, 0.8118, 0.7978], ["Hf", 0.5522, 0.0999, 0.7098], ["Al", 0.0261, 0.1379, 0.2738], ["Hf", 0.0142, 0.2526, 0.5166], ["Al", 0.2867, 0.2883, 0.9934], ["N", 0.0069, 0.2865, 0.7069], ["O", 0.5127, 0.2514, 0.4544], ["O", 0.6559, 0.0824, 0.073], ["O", 0.9198, 0.4034, 0.9146], ["Al", 0.8618, 0.9307, 0.7086], ["O", 0.0838, 0.2674, 0.3401], ["O", 0.133, 0.7491, 0.1756], ["Hf", 0.442, 0.8461, 0.6273], ["Hf", 0.1952, 0.3583, 0.2318], ["O", 0.7713, 0.6499, 0.2242]]}, "structure_after_r2scan": {"lattice_angstrom": [[11.104, 0.198, 0.081], [0.198, 11.035, -0.068], [0.081, -0.068, 11.32]], "sites_fractional": [["Al", 0.4739, 0.8452, 0.3069], ["O", 0.3827, 0.6587, 0.6112], ["O", 0.7287, 0.0354, 0.7148], ["Al", 0.7822, 0.7737, 0.9534], ["O", 0.0496, 0.3342, 0.1098], ["O", 0.7662, 0.6141, 0.9717], ["O", 0.2345, 0.7307, 0.852], ["Hf", 0.2817, 0.5983, 0.7361], ["O", 0.6552, 0.3952, 0.8718], ["O", 0.5186, 0.6963, 0.2546], ["O", 0.3176, 0.2795, 0.3477], ["O", 0.2446, 0.4472, 0.0192], ["O", 0.4001, 0.2439, 0.7136], ["O", 0.2035, 0.434, 0.7364], ["Hf", 0.6547, 0.0904, 0.2472], ["Al", 0.0808, 0.738, 0.7862], ["Hf", 0.2804, 0.8078, 0.0416], ["O", 0.7441, 0.9702, 0.3424], ["Al", 0.7849, 0.4897, 0.8725], ["Hf", 0.1233, 0.983, 0.6294], ["O", 0.4881, 0.8029, 0.4558], ["Al", 0.0769, 0.9899, 0.8834], ["Hf", 0.919, 0.239, 0.014], ["O", 0.3644, 0.6474, 0.0692], ["Hf", 0.4708, 0.3698, 0.3091], ["O", 0.7112, 0.236, 0.3384], ["O", 0.5344, 0.2477, 0.1822], ["O", 0.2778, 0.0268, 0.3684], ["O", 0.415, 0.5249, 0.8428], ["Hf", 0.7576, 0.6923, 0.6518], ["Hf", 0.6616, 0.3298, 0.5012], ["O", 0.9462, 0.6645, 0.3755], ["O", 0.9633, 0.1066, 0.4067], ["O", 0.3993, 0.5385, 0.3948], ["Hf", 0.188, 0.2482, 0.735], ["Hf", 0.0068, 0.4842, 0.7013], ["N", 0.017, 0.8914, 0.7676], ["Hf", 0.3187, 0.632, 0.2603], ["O", 0.5053, 0.9327, 0.7827], ["N", 0.8272, 0.5348, 0.7202], ["O", 0.0361, 0.6019, 0.8583], ["Hf", 0.3361, 0.0484, 0.1854], ["Al", 0.4052, 0.4951, 0.0169], ["O", 0.1544, 0.2696, 0.9103], ["O", 0.9003, 0.8243, 0.0537], ["Al", 0.0096, 0.9437, 0.1009], ["Hf", 0.9483, 0.7112, 0.191], ["Hf", 0.5309, 0.6094, 0.4947], ["Hf", 0.6286, 0.6492, 0.1125], ["O", 0.127, 0.8949, 0.9967], ["Hf", 0.8917, 0.9461, 0.4368], ["N", 0.1821, 0.1614, 0.5644], ["O", 0.5006, 0.0039, 0.2737], ["Hf", 0.6107, 0.2696, 0.0139], ["Hf", 0.829, 0.1961, 0.708], ["Al", 0.8142, 0.3107, 0.2464], ["O", 0.5593, 0.4912, 0.0701], ["Hf", 0.1655, 0.8775, 0.3211], ["O", 0.9301, 0.0529, 0.6219], ["N", 0.1058, 0.6459, 0.6438], ["O", 0.0399, 0.4469, 0.5195], ["O", 0.9721, 0.8937, 0.2631], ["O", 0.126, 0.0327, 0.1952], ["O", 0.5539, 0.4617, 0.6105], ["O", 0.2243, 0.7223, 0.3998], ["O", 0.723, 0.6275, 0.4834], ["N", 0.3815, 0.9658, 0.0282], ["O", 0.6129, 0.4602, 0.3827], ["O", 0.9806, 0.0626, 0.9935], ["O", 0.5567, 0.1446, 0.8858], ["O", 0.0054, 0.5694, 0.1099], ["O", 0.8975, 0.1739, 0.1917], ["Hf", 0.0689, 0.4743, 0.9817], ["O", 0.6448, 0.2528, 0.673], ["O", 0.2795, 0.2139, 0.1234], ["Hf", 0.5109, 0.3829, 0.7661], ["Hf", 0.5494, 0.965, 0.9613], ["O", 0.8091, 0.2005, 0.8824], ["O", 0.8579, 0.4281, 0.3323], ["O", 0.7659, 0.3241, 0.097], ["O", 0.8316, 0.2778, 0.5424], ["O", 0.46, 0.0297, 0.5711], ["O", 0.3627, 0.4529, 0.1907], ["O", 0.4346, 0.3297, 0.9585], ["O", 0.1676, 0.0714, 0.7894], ["O", 0.8369, 0.8397, 0.5753], ["O", 0.1692, 0.523, 0.3085], ["O", 0.2686, 0.8825, 0.6369], ["Al", 0.8076, 0.5747, 0.3602], ["Hf", 0.0963, 0.612, 0.4628], ["O", 0.5855, 0.72, 0.6544], ["N", 0.6318, 0.8115, 0.022], ["O", 0.0689, 0.8931, 0.478], ["N", 0.3293, 0.8457, 0.2245], ["Hf", 0.3451, 0.149, 0.4774], ["O", 0.7922, 0.8062, 0.8014], ["Hf", 0.5488, 0.0984, 0.7142], ["Al", 0.0286, 0.1417, 0.2709], ["Hf", 0.0152, 0.2616, 0.5094], ["Al", 0.2845, 0.2886, 0.9895], ["N", 0.0057, 0.288, 0.6976], ["O", 0.5082, 0.2496, 0.4578], ["O", 0.6585, 0.0795, 0.0717], ["O", 0.9188, 0.4029, 0.9154], ["Al", 0.8582, 0.9251, 0.711], ["O", 0.0876, 0.2711, 0.3345], ["O", 0.1372, 0.7521, 0.1772], ["Hf", 0.4415, 0.8475, 0.6274], ["Hf", 0.1923, 0.3631, 0.2257], ["O", 0.773, 0.649, 0.2241]]}, "run_times": ["r²SCAN and HSE06 on the channel's crystal in our DFT code (8 atoms): 40 s on 16 vCPUs (AMD EPYC).", "melt, quench and vibrations of the glass with PET-MAD, 6 runs (110 atoms): 923 to 3,833 s each on 4 vCPUs (AMD EPYC, Intel Xeon).", "r²SCAN relaxation of the glass in our DFT code, 6 runs (110 atoms): 188 to 719 s each on 16 vCPUs (AMD EPYC, Intel Xeon).", "levels of the glass in our DFT code, once with HSE06 and twice with dielectric-dependent PBE0, 6 runs (110 atoms): 466 to 1,047 s each on 16 vCPUs (AMD EPYC, Intel Xeon).", "melt and quench of the insulator on the channel with PET-MAD, 10 runs (225 atoms): 589 to 947 s each on 16 vCPUs (AMD EPYC, Intel Xeon).", "r²SCAN relaxation of the stack in our DFT code, 10 runs (225 atoms): 193 to 536 s each on 16 vCPUs (AMD EPYC, Intel Xeon)."]}